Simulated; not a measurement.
{"step": "CH3NHC* → CH3NC* + H*", "face": "Cu(111)", "about": "Part of a network of reactions for the thermal atomic layer deposition of Cu on itself. The slab was cut from the crystal at rev-vdW-DF2's lattice (a = 3.608 Å), and is 6.2 Å thick, with its lowest 50% of atoms held. In rev-vdW-DF2's tests of this slab with Cl, CO and an adatom, a finer k-mesh than the energies' moved an energy of adsorption by up to 0.02 eV (1.4%), a wider cell (where the site was the same) by 0.03 eV (2.2%), and more held layers by 0.04 eV (3.0%), where the percentages are of those energies' mean size.", "method": "Plane-wave PAW DFT in our DFT code. rev-vdW-DF2 made the structures and vibrations, from starts that learned potentials proposed, and r²SCAN+rVV10, optB88-vdW and RPBE are single points on those structures. optB88-vdW is close kin to rev-vdW-DF2, so their agreement shows little, and RPBE has no dispersion, so it binds large fragments too weakly. A star marks what is adsorbed. Each fragment is alone in its cell on a clean face, where a film that grows is crowded and rough. Energies are electronic, with no zero-point energy unless they say so. The slab is Cu64, with its lowest 32 atoms held, in a cell of 0.90 nm² by 25 Å, with a dipole correction. Its k-mesh is 2×2 shifted for structures and 4×4 shifted for energies, which are extrapolated from a Gaussian smearing of 0.2 eV. Each energy had a search for lower electronic states. rev-vdW-DF2's also tested for a magnet, and the other methods have spin only where it found one. Wavenumbers are with the slab held still, so by the reduced mass the stretch of a bond to one of its atoms is too low, by up to about half where that atom is much the lighter. Reactants and products are each at their lowest found, and apart, from runs that aren't among those timed here. Atoms count as bonded within 1.22 times the sum of their covalent radii plus 0.1 Å, and hollows of different stacking aren't told apart.", "search": "The learned potential PET-MAD began 18 scans and 40 guesses with the bonds half made, and refined the lowest, which it also tried at 24 other places. Another learned potential climbed from 32 copies of the lowest tops. DFT tried 2 of the lowest paths, and a lower one may exist. Moves between sites and conformers are taken to be faster than the step. One calculator jumped between all these structures, which is the likely cause of any warning on its trajectory's energy.", "known_errors": ["Against 15 barriers of small molecules on Ru, Rh, Ir and NiAl, derived from measurements (three are those of functionals that match molecular beams, one of them RPBE), the mean absolute error was 0.41 eV (46% of the mean size) in rev-vdW-DF2, 0.50 (55%) in r²SCAN+rVV10, 0.35 (39%) in optB88-vdW and 0.16 (18%) in RPBE. On average rev-vdW-DF2 put the 7 from the gas 0.56 eV (77%) too low, the 5 splittings on the surface 0.29 eV (31%) too low and the 3 recombinations 0.28 eV (22%) too high. In rev-vdW-DF2, 29 differences between them of over 0.2 eV (0.87 on average) were 58% off, and 86% had the right sign. So rev-vdW-DF2 missed our pass mark (0.2 eV and 25%, with differences under 50% off and 85% right in sign). RPBE met it. Trends between faces are barely tested. No measured case had a halogen, a precursor or a large ligand, or was on Mo or a silicide.", "A random 162 steps were searched again on PET-MAD alone, about three times as hard and from another seed. In rev-vdW-DF2 its top was over 0.1 eV lower (about 14% of a typical barrier) in 24, and that much higher in 11. Only 10 of the lower ones were converged saddles that lead to the products, and those were at most 0.5 eV lower.", "As a test of the program alone, VASP made r²SCAN+rVV10 single points on the same structures for 1099 steps of smaller fragments without spin. Its barriers differed from our DFT code's by a mean 0.004 eV (0.6% of their mean size), and by at most 0.03."], "outcome": "The top is a saddle that was converged on DFT's forces, with a negative curvature along its mode. DFT relaxations from its two sides gave the structures before and after it. Those could stop at 0.05 eV/Å, so either may be a shelf and no true minimum.", "top_above_the_reactants_eV": {"rev-vdW-DF2": 1.43, "r²SCAN+rVV10": 1.43, "optB88-vdW": 1.47, "RPBE": 1.6, "range": "0.17 eV, 11% of their mean size (0.04 eV without RPBE)"}, "reaction_energy_eV": {"rev-vdW-DF2": -0.03, "r²SCAN+rVV10": -0.1, "optB88-vdW": -0.03, "RPBE": -0.05, "range": "0.07 eV, of values near zero (0.07 eV without RPBE)", "signs": "too near zero to tell"}, "rates": {"about": "By transition-state theory, at kT/h over the highest in free energy of the top and the two sides, with no tunnelling, diffusion or count of equivalent paths. Where two fragments meet, a constant is per site, and is to be multiplied by both coverages. The adsorbate's atoms vibrate harmonically on a rigid slab, with imaginary modes and those under 50 cm⁻¹ raised to that, which understates the entropy of what is loosely bound.", "°C": [200, 300, 400], "forward": {"rev-vdW-DF2_zero_point_change_to_the_top_eV": -0.22, "rev-vdW-DF2_prefactor_over_the_top_at_300_°C_per_s": "5.3e+12", "log10_rate_constant_per_s": {"rev-vdW-DF2": [-0.3, 2.1, 3.7], "r²SCAN+rVV10": [-0.2, 2.1, 3.8], "optB88-vdW": [-0.6, 1.8, 3.5], "RPBE": [-2.0, 0.6, 2.5], "range": [1.8, 1.5, 1.3], "range_without_RPBE": [0.4, 0.3, 0.3]}}, "backward": {"rev-vdW-DF2_zero_point_change_to_the_top_eV": -0.05, "rev-vdW-DF2_prefactor_over_the_top_at_300_°C_per_s": "1.3e+12", "log10_rate_constant_per_s": {"rev-vdW-DF2": [-2.9, -0.3, 1.6], "r²SCAN+rVV10": [-3.7, -0.9, 1.0], "optB88-vdW": [-3.4, -0.7, 1.3], "RPBE": [-5.0, -2.0, 0.2], "range": [2.1, 1.7, 1.4], "range_without_RPBE": [0.8, 0.6, 0.6]}}}, "in_rev-vdW-DF2": {"apart": {"CH3NHC*": "C to 3 Cu", "CH3NC*": "C to 3 Cu", "H*": "H to 3 Cu"}, "along_the_path": {"before": {"eV_against_the_top_on_the_structures_mesh": -1.42, "parting_N2–H3_Å": 1.02, "bonded": "C to 3 Cu"}, "top": {"eV_against_the_top_on_the_structures_mesh": 0.0, "parting_N2–H3_Å": 1.44, "bonded": "C to 3 Cu; N to 1 Cu"}, "after": {"eV_against_the_top_on_the_structures_mesh": -1.36, "parting_N2–H3_Å": 3.24, "bonded": "C to 3 Cu; H to 3 Cu"}}, "at_the_top": {"bonds_to_the_slab_Å": {"C1–Cu(s)": [1.95, 1.96, 2.11], "N2–Cu(s)": [2.29]}, "own_bonds_Å": {"C1–N2": 1.28, "N2–C4": 1.46, "C4–H5": 1.1, "C4–H6": 1.1, "C4–H7": 1.1}, "bader_charge_e": -0.42, "bader_charges_e": {"C1": 0.22, "N2": -1.13, "H3": 0.05, "C4": 0.32, "H5": 0.03, "H6": 0.04, "H7": 0.04}, "work_function_eV": {"clean": 5.02, "with_it": 4.35}, "d_band_centre_of_the_bonded_atoms_when_clean_eV": -2.44, "largest_move_of_a_slab_atom_Å": 0.19, "wavenumbers_cm-1": "1466i 71 95 115 200 231 302 327 527 622 916 1051 1075 1108 1354 1420 1425 1501 2912 3001 3032", "structure_Å": "C1 0.00 0.00 1.35; N2 -0.22 -1.01 2.11; H3 -0.93 -2.05 1.40; C4 0.68 -1.54 3.13; H5 1.73 -1.46 2.80; H6 0.42 -2.59 3.32; H7 0.54 -0.96 4.06; Cu(s) 0.08 -1.54 -0.10; Cu(s) -1.23 0.79 0.05; Cu(s) 1.35 0.80 0.18"}}, "run_times": ["a search for a fragment's poses with the learned potential PET-MAD (71 atoms): 397 s on 16 vCPUs (AMD EPYC).", "a search for a step's saddles with the learned potential PET-MAD (71 atoms): 1,389 s on 16 vCPUs (Intel Xeon).", "rev-vdW-DF2 search for a saddle and its ends in our DFT code, with the learned potential PET-MAD choosing the steps (71 atoms): 532 s on 16 vCPUs (AMD EPYC).", "rev-vdW-DF2 relaxation of a slab in our DFT code (64 atoms): 33 s on 16 vCPUs (AMD EPYC).", "rev-vdW-DF2 single point on a slab in our DFT code, with a search for lower electronic states, 3 runs (64 to 71 atoms): 22 to 346 s each on 16 vCPUs (AMD EPYC, Intel Xeon).", "r²SCAN+rVV10 single point on a slab in our DFT code, with a search for lower electronic states, 2 runs (64 to 71 atoms): 210 to 247 s each on 16 vCPUs (AMD EPYC).", "optB88-vdW single point on a slab in our DFT code, with a search for lower electronic states, 2 runs (64 to 71 atoms): 73 to 230 s each on 16 vCPUs (Intel Xeon).", "RPBE single point on a slab in our DFT code, with a search for lower electronic states, 2 runs (64 to 71 atoms): 50 to 135 s each on 16 vCPUs (AMD EPYC).", "searches for saddles and their ends with a learned potential, and not DFT (71 atoms): 14 s on one shared H100.", "rev-vdW-DF2 force constants of an adsorbate by finite differences in our DFT code, 2 runs (71 atoms): 344 to 500 s each on 16 vCPUs (AMD EPYC)."]}